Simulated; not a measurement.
{"formula": "RbLaCdSe3", "space_group": "Cmcm", "property": "band gap", "method": {"name": "HSE06, without phonons or spin–orbit coupling, but for the values that name the coupling", "program": "dft", "known_error": "In our tests on 150 semiconductors to which it gave 1 to 4 eV, HSE06 missed the measured gap by 0.3 eV on average, and was up to about 1 eV too narrow in ionic ones."}, "notes": ["The change that spin–orbit coupling makes to the gap is from HSE06 made self-consistent with it.", "In our tests on 16 gaps under 4 eV, HSE06 with the coupling was 0.2 eV narrower than measured on average, and it can be 1 eV narrower in an ionic crystal."], "values": {"band_gap_eV": 2.94, "gap_type": "direct", "valence_top_at": "Γ", "conduction_bottom_at": "Γ", "least_direct_gap_eV": 2.94, "band_gap_with_spin_orbit_eV": 2.8, "least_direct_gap_with_spin_orbit_eV": 2.8}, "structure": {"cell": {"a": 4.414, "b": 14.943, "c": 11.518}, "sites": [["Rb", "4c", 0, 0.2546, 0.25], ["La", "4a", 0, 0, 0], ["Cd", "4c", 0, 0.5381, 0.25], ["Se", "4c", 0, 0.9323, 0.25], ["Se", "8f", 0, 0.3694, 0.5583]], "relaxed_in": "r²SCAN+rVV10", "starting_structure": "a calculated one from the Alexandria database"}, "ground_state": {"method": "r²SCAN+rVV10", "program": "dft", "energy_above_hull_meV_per_atom": 11, "band_gap_eV": 2.48, "magnetic_order": "none"}, "run_times": {"this_property": ["HSE06 single point with band energies, 2 runs (12 atoms, bands at 4 k-points): 11 s (12 k-points) and 39 s (24 k-points) on 16 vCPUs.", "r²SCAN+SOC single point with band energies (12 atoms, 24 k-points, with a search for the band edges over many further k-points): 17 s on 16 vCPUs (AMD EPYC).", "HSE06+SOC single point (12 atoms, 12 k-points): 2.6 min on 16 vCPUs (Intel Xeon).", "r²SCAN single point, 2 runs (12 atoms): 7 s (24 k-points) and 12 s (120 k-points) on 4 vCPUs.", "r²SCAN single point with band energies (12 atoms, 24 k-points, bands at 56 k-points): 22 s on 16 vCPUs (Intel Xeon).", "r²SCAN single point with band energies (12 atoms, 24 k-points, bands at 4 k-points): 9 s on 4 vCPUs (AMD EPYC).", "Together these used 67 vCPU-minutes."]}}